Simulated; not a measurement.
{"material": "ScB₁₂ on AlN(10-10)", "family": "contacts to nitride semiconductors", "design": {"semiconductor": "AlN", "face": "(10-10)", "contact": "ScB12"}, "name": "ScB₁₂ on AlN(10-10)", "semiconductor": "AlN", "semiconductor_face": "(10-10)", "contact": "ScB12", "contact_structure": "relaxed from COD 1511397", "contact_space_group": "Fm-3m", "spin": "none, so any magnetic order is left out", "terminating_element": null, "segregated_element": null, "method": "Periodic cells of alternating semiconductor and contact, each with two interfaces and its own orientation of the contact, which takes the strain. The learned potential PET-MAD chose each cell's endings and arrangement. Our DFT code then relaxed all but the semiconductor's middle in r²SCAN (PAW, 480 eV). A barrier joins r²SCAN's Fermi level to the bulk's HSE06 band edges through the electrostatic potential in that middle, with spin–orbit coupling in the valence edge. It and the interface energy are means of the cell's two interfaces. The interface energy is against the bulk semiconductor and the strained contact, whose strain energy is the learned potential's, at the chemical potentials given, which are in the middle of any range that is left free, and against the pure element for any added atoms. That with no reservoir has each cell at the potentials that favour it least, of those that the two crystals allow. A relaxation has settled once its forces are under 0.12 eV/Å and the next step promises under 0.03 eV, or once they are under 0.35 eV/Å and two steps have gained under 0.03 eV.", "check_against_measurements": {"summary": "This method failed its comparison with measurements on such contacts. Against published electron barriers of 13 contacts on GaN and AlN, it was 1.16 eV off (root mean square), though studies of n-type and p-type layers differ by more than that among themselves. Within one study, the difference between two contacts was 1.00 eV off, which is worse than the 0.42 eV of predicting none. AlGaN₂, BN, most compounds and interface energies are unchecked. That comparison came before the search was made to favour stoichiometric faces, and a rerun of most of its cases was still worse than predicting none. The calculated gaps of GaN and AlN are 3.15 and 5.61 eV, against a measured 3.43 (Liu et al., MRS Proceedings) and 6.02 (Physical Review B 82, 075208, 2010). So these values are this method's, and aren't known to be a real contact's.", "properties": {}}, "notes": ["with one cell, the barrier is that of the arrangement found, and another search could give a different one", "every interface is clean and at 0 K; the search lets the outer 3 to 4 Å of each crystal mix, which for a reactive metal can take up most or all of the contact, as that may be only 11 Å thick", "the search is short and can miss the lowest arrangement, and the barriers have no image lowering or band bending", "the k-mesh is shifted to leave out the zone's centre, so states at a band's very edge aren't sampled; a negative barrier means that the Fermi level lies in the band, and its size is rough", "VASP supplied the band edges' small steps from the k-mesh to the true extrema, and the spin–orbit shift", "in choosing the cells, any more or less N than a stoichiometric face has was priced at whichever end of the semiconductor's range of chemical potentials favours it least"], "electron_barrier_eV": 2.36, "hole_barrier_eV": 3.25, "hse06_band_gap_eV": 5.61, "interface_energy_J_per_m2": 2.44, "interface_energy_with_no_reservoir_J_per_m2": 2.49, "values_are": "means over the cells", "cells_without_a_result": 0, "barrier_standard_error_eV": 0.3, "barrier_standard_error_is": "from the difference between a cell's two interfaces", "chemical_potentials_against_the_elements_eV": {"Al": -1.63, "N": -1.63, "Sc": -1.49, "B": -0.12}, "cells": [{"contact_face": "(111)", "contact_strains_percent": [2.8, -4.9], "area_angstrom2": 46.3, "formula": "Al54B74N54Sc6", "electron_barrier_eV": 2.36, "hole_barrier_eV": 3.25, "interface_energy_J_per_m2": 2.44, "rough_electron_barriers_at_the_semiconductors_upper_and_lower_faces_from_the_field_in_its_middle_eV": [2.06, 2.66], "k_mesh": [6, 4, 1], "largest_force_eV_per_angstrom": 0.114, "relaxation_settled": true, "thickest_mixed_layer_angstrom": 0.0, "contact_atoms": 80, "contact_atoms_over_3.6_angstrom_from_the_semiconductors": 52, "structure_from_the_learned_potential": {"lattice_angstrom": [[0.0, 4.974, 0.0], [-9.318, 0.0, 0.0], [-1.2, -0.12, 37.85]], "species": ["B", "B", "B", "B", "B", "B", "B", "B", "B", "B", "B", "B", "B", "B", "B", "B", "B", "B", "B", "B", "B", "Al", "Al", "Al", "N", "N", "N", "N", "N", "Al", "N", "Al", "Al", "Al", "N", "Al", "N", "Al", "N", "N", "N", "N", "Al", "Al", "Al", "Al", "N", "Al", "N", "Al", "N", "Al", "N", "Al", "N", "Al", "N", "Al", "N", "Al", "N", "Al", "N", "Al", "N", "Al", "N", "Al", "N", "Al", "N", "Al", "N", "Al", "N", "Al", "N", "Al", "N", "Al", "N", "Al", "N", "Al", "N", "Al", "N", "Al", "N", "Al", "N", "Al", "N", "Al", "N", "Al", "N", "Al", "N", "Al", "N", "Al", "N", "Al", "N", "Al", "Al", "N", "N", "Al", "N", "Al", "N", "Al", "Al", "N", "N", "N", "Al", "N", "Al", "N", "Al", "Al", "Al", "N", "Al", "N", "N", "B", "B", "B", "B", "B", "Sc", "Sc", "B", "B", "B", "B", "B", "B", "B", "B", "B", "B", "B", "B", "B", "B", "B", "B", "B", "B", "B", "B", "B", "B", "B", "B", "Sc", "Sc", "B", "B", "B", "B", "B", "B", "B", "B", "B", "B", "B", "B", "B", "B", "B", "B", "B", "B", "B", "B", "B", "B", "B", "B", "Sc", "Sc"], "cartesian_positions_angstrom": [[-6.749, 3.098, -15.264], [-1.92, 2.634, -15.09], [-5.36, 4.295, -15.082], [-7.092, 4.73, -15.034], [-0.666, 1.313, -15.015], [-2.475, 0.998, -14.902], [-3.222, 2.42, -13.948], [-9.369, 2.566, -13.949], [-7.81, 3.363, -13.939], [-4.753, 3.201, -13.854], [-6.332, 2.284, -13.855], [-6.265, 0.636, -13.687], [-1.587, 5.052, -13.569], [-1.647, 3.353, -13.521], [-7.862, 5.007, -13.464], [-4.738, 4.816, -13.42], [-0.045, 0.937, -13.348], [-3.172, 0.793, -13.278], [-5.985, 3.228, -12.575], [-0.656, 2.409, -12.403], [-2.57, 2.365, -12.358], [-0.028, 5.004, -11.318], [-6.212, 0.113, -11.283], [-3.086, 4.978, -11.264], [-0.053, 3.096, -11.191], [-3.088, 3.065, -11.135], [-6.181, 3.153, -11.162], [-7.779, 0.619, -10.394], [-4.658, 0.61, -10.359], [-7.797, 2.511, -10.351], [-1.548, 0.556, -10.297], [-4.63, 2.491, -10.273], [-1.549, 2.451, -10.206], [-7.768, 4.99, -8.546], [-7.768, 3.088, -8.566], [-4.662, 4.984, -8.522], [-4.657, 3.087, -8.517], [-1.55, 4.96, -8.492], [-1.552, 3.071, -8.463], [-6.219, 0.603, -7.65], [-9.307, 0.596, -7.633], [-3.114, 0.594, -7.628], [-6.22, 2.503, -7.628], [-9.303, 2.492, -7.607], [-3.112, 2.489, -7.592], [-6.214, 0.017, -5.831], [-6.214, 3.089, -5.844], [-3.108, 0.012, -5.818], [-3.109, 3.088, -5.822], [0.004, 0.013, -5.822], [0.006, 3.088, -5.831], [-7.765, 2.501, -4.931], [-7.765, 0.602, -4.931], [-4.659, 2.501, -4.931], [-4.659, 0.602, -4.931], [-1.553, 2.501, -4.931], [-1.553, 0.602, -4.931], [-4.659, 0.014, -3.138], [-4.659, 3.089, -3.138], [-1.553, 0.014, -3.138], [-1.553, 3.089, -3.138], [-7.765, 0.014, -3.138], [-7.765, 3.089, -3.138], [-6.212, 2.501, -2.242], [-6.212, 0.602, -2.242], [-3.106, 2.501, -2.242], [-3.106, 0.602, -2.242], [0.0, 2.501, -2.242], [0.0, 0.602, -2.242], [-3.106, 0.014, -0.448], [-3.106, 3.089, -0.448], [0.0, 0.014, -0.448], [0.0, 3.089, -0.448], [-6.212, 0.014, -0.448], [-6.212, 3.089, -0.448], [-4.659, 2.501, 0.448], [-4.659, 0.602, 0.448], [-1.553, 2.501, 0.448], [-1.553, 0.602, 0.448], [-7.765, 2.501, 0.448], [-7.765, 0.602, 0.448], [-1.553, 0.014, 2.242], [-1.553, 3.089, 2.242], [-7.765, 0.014, 2.242], [-7.765, 3.089, 2.242], [-4.659, 0.014, 2.242], [-4.659, 3.089, 2.242], [-3.106, 2.501, 3.138], [-3.106, 0.602, 3.138], [0.0, 2.501, 3.138], [0.0, 0.602, 3.138], [-6.212, 2.501, 3.138], [-6.212, 0.602, 3.138], [0.0, 0.014, 4.931], [0.0, 3.089, 4.931], [-6.212, 0.014, 4.931], [-6.212, 3.089, 4.931], [-3.106, 0.014, 4.931], [-3.106, 3.089, 4.931], [-1.544, 2.497, 5.795], [-1.55, 0.602, 5.837], [-7.764, 2.503, 5.826], [-7.762, 0.599, 5.871], [-4.667, 2.499, 5.801], [-4.666, 0.602, 5.845], [-1.54, 4.977, 7.611], [-4.676, 4.984, 7.625], [-1.523, 3.084, 7.587], [-4.687, 3.089, 7.602], [-7.759, 4.983, 7.663], [-7.76, 3.084, 7.648], [-3.097, 2.492, 8.38], [-3.111, 0.609, 8.503], [-9.317, 2.482, 8.507], [-6.214, 2.5, 8.516], [-9.321, 0.583, 8.589], [-6.204, 0.6, 8.636], [-3.083, 3.127, 10.119], [-3.096, 4.985, 10.266], [-0.004, 3.057, 10.321], [-0.02, 4.942, 10.364], [-6.194, 3.1, 10.362], [-6.191, 5.012, 10.45], [-4.554, 2.533, 11.007], [-1.618, 2.508, 11.116], [-1.595, 0.577, 11.229], [-7.772, 2.568, 11.286], [-4.576, 0.648, 11.377], [-7.792, 0.564, 11.408], [-2.104, 0.884, 12.675], [-7.394, 4.673, 12.682], [-4.154, 1.449, 12.771], [-2.777, 2.437, 12.918], [-8.185, 3.269, 13.239], [-4.582, 4.123, 13.535], [-9.064, 1.144, 13.448], [-1.668, 4.863, 14.118], [-6.679, 0.557, 14.002], [-5.237, 1.624, 14.154], [-7.045, 2.226, 14.279], [-0.4, 3.508, 14.294], [-2.252, 3.263, 14.294], [-2.955, 4.679, 15.365], [-4.503, 0.547, 15.456], [-6.005, 3.115, 15.418], [-6.092, 4.786, 15.505], [-1.303, 2.305, 15.465], [-1.457, 0.653, 15.667], [-9.172, 3.241, 16.0], [-7.695, 0.741, 15.429], [-7.576, 2.446, 15.952], [-2.917, 3.001, 15.893], [-4.51, 2.197, 15.832], [-9.246, 4.851, 15.439], [-1.187, 2.975, 17.082], [-5.401, 0.743, 16.964], [-2.457, 4.194, 17.065], [-7.113, 1.248, 17.077], [-0.711, 4.634, 16.99], [-5.804, 2.441, 17.034], [-7.608, 3.895, 17.989], [-3.038, 1.55, 17.982], [-0.542, 2.144, 18.454], [-4.988, 4.968, 18.428], [-8.147, 1.366, 18.465], [-3.484, 4.072, 18.483], [-0.321, 0.448, 18.413], [-5.152, 3.247, 18.459], [-1.429, 2.283, 19.972], [-6.074, 4.827, 19.833], [-7.609, 0.59, 19.991], [-2.912, 3.11, 19.86], [-9.159, 3.035, 19.833], [-4.521, 0.736, 19.95], [-9.157, 4.678, 19.887], [-4.509, 2.388, 19.954], [-1.412, 0.574, 19.828], [-6.089, 3.117, 19.965], [-7.572, 2.294, 19.842], [-2.955, 4.806, 20.066], [-8.693, 0.453, 21.381], [-3.758, 3.338, 21.365], [-0.889, 1.312, 21.36], [-5.526, 4.067, 21.357], [-8.574, 2.166, 21.266], [-4.062, 5.026, 21.488], [-6.124, 1.547, 21.917], [-1.232, 3.836, 21.848]]}, "structure_relaxed_in_r2scan": {"lattice_angstrom": [[0.0, 4.974, 0.0], [-9.318, 0.0, 0.0], [-1.102, -0.034, 37.849]], "species": ["B", "B", "B", "B", "B", "B", "B", "B", "B", "B", "B", "B", "B", "B", "B", "B", "B", "B", "B", "B", "B", "Al", "Al", "Al", "N", "N", "N", "N", "N", "Al", "N", "Al", "Al", "Al", "N", "Al", "N", "Al", "N", "N", "N", "N", "Al", "Al", "Al", "Al", "N", "Al", "N", "Al", "N", "Al", "N", "Al", "N", "Al", "N", "Al", "N", "Al", "N", "Al", "N", "Al", "N", "Al", "N", "Al", "N", "Al", "N", "Al", "N", "Al", "N", "Al", "N", "Al", "N", "Al", "N", "Al", "N", "Al", "N", "Al", "N", "Al", "N", "Al", "N", "Al", "N", "Al", "N", "Al", "N", "Al", "N", "Al", "N", "Al", "N", "Al", "N", "Al", "Al", "N", "N", "Al", "N", "Al", "N", "Al", "Al", "N", "N", "N", "Al", "N", "Al", "N", "Al", "Al", "Al", "N", "Al", "N", "N", "B", "B", "B", "B", "B", "Sc", "Sc", "B", "B", "B", "B", "B", "B", "B", "B", "B", "B", "B", "B", "B", "B", "B", "B", "B", "B", "B", "B", "B", "B", "B", "B", "Sc", "Sc", "B", "B", "B", "B", "B", "B", "B", "B", "B", "B", "B", "B", "B", "B", "B", "B", "B", "B", "B", "B", "B", "B", "B", "B", "Sc", "Sc"], "cartesian_positions_angstrom": [[-6.79, 3.008, -15.256], [-1.972, 2.519, -15.113], [-5.359, 4.143, -15.066], [-7.101, 4.637, -15.013], [-0.734, 1.207, -15.008], [-2.502, 0.904, -14.907], [-3.204, 2.352, -13.904], [-9.399, 2.485, -13.941], [-7.883, 3.323, -14.006], [-4.702, 3.155, -13.805], [-6.318, 2.263, -13.798], [-6.284, 0.614, -13.654], [-1.587, 4.968, -13.639], [-1.64, 3.306, -13.598], [-7.883, 4.949, -13.483], [-4.751, 4.748, -13.384], [-0.077, 0.871, -13.343], [-3.168, 0.715, -13.269], [-5.835, 3.292, -12.551], [-0.723, 2.38, -12.392], [-2.506, 2.34, -12.335], [-0.066, 5.01, -11.324], [-6.218, 0.144, -11.278], [-3.072, 4.977, -11.253], [-0.062, 3.111, -11.191], [-3.083, 3.072, -11.121], [-6.165, 3.186, -11.153], [-7.79, 0.641, -10.393], [-4.662, 0.634, -10.344], [-7.802, 2.532, -10.39], [-1.552, 0.56, -10.25], [-4.618, 2.511, -10.276], [-1.547, 2.455, -10.22], [-7.774, 5.002, -8.572], [-7.767, 3.098, -8.572], [-4.663, 4.998, -8.537], [-4.653, 3.101, -8.504], [-1.55, 4.961, -8.49], [-1.551, 3.072, -8.45], [-6.224, 0.609, -7.648], [-9.301, 0.599, -7.622], [-3.117, 0.597, -7.614], [-6.223, 2.511, -7.642], [-9.3, 2.497, -7.617], [-3.11, 2.493, -7.595], [-6.215, 0.019, -5.844], [-6.216, 3.089, -5.84], [-3.11, 0.012, -5.825], [-3.109, 3.09, -5.811], [0.006, 0.013, -5.831], [0.007, 3.089, -5.823], [-7.765, 2.501, -4.931], [-7.765, 0.602, -4.931], [-4.659, 2.501, -4.931], [-4.659, 0.602, -4.931], [-1.553, 2.501, -4.931], [-1.553, 0.602, -4.931], [-4.659, 0.014, -3.138], [-4.659, 3.089, -3.138], [-1.553, 0.014, -3.138], [-1.553, 3.089, -3.138], [-7.765, 0.014, -3.138], [-7.765, 3.089, -3.138], [-6.212, 2.501, -2.242], [-6.212, 0.602, -2.242], [-3.106, 2.501, -2.242], [-3.106, 0.602, -2.242], [0.0, 2.501, -2.242], [0.0, 0.602, -2.242], [-3.106, 0.014, -0.448], [-3.106, 3.089, -0.448], [0.0, 0.014, -0.448], [0.0, 3.089, -0.448], [-6.212, 0.014, -0.448], [-6.212, 3.089, -0.448], [-4.659, 2.501, 0.448], [-4.659, 0.602, 0.448], [-1.553, 2.501, 0.448], [-1.553, 0.602, 0.448], [-7.765, 2.501, 0.448], [-7.765, 0.602, 0.448], [-1.553, 0.014, 2.242], [-1.553, 3.089, 2.242], [-7.765, 0.014, 2.242], [-7.765, 3.089, 2.242], [-4.659, 0.014, 2.242], [-4.659, 3.089, 2.242], [-3.106, 2.501, 3.138], [-3.106, 0.602, 3.138], [0.0, 2.501, 3.138], [0.0, 0.602, 3.138], [-6.212, 2.501, 3.138], [-6.212, 0.602, 3.138], [0.0, 0.014, 4.931], [0.0, 3.089, 4.931], [-6.212, 0.014, 4.931], [-6.212, 3.089, 4.931], [-3.106, 0.014, 4.931], [-3.106, 3.089, 4.931], [-1.543, 2.495, 5.799], [-1.548, 0.602, 5.824], [-7.76, 2.503, 5.847], [-7.762, 0.596, 5.868], [-4.673, 2.5, 5.813], [-4.667, 0.602, 5.834], [-1.536, 4.981, 7.617], [-4.68, 4.989, 7.63], [-1.52, 3.087, 7.568], [-4.7, 3.092, 7.595], [-7.76, 4.988, 7.683], [-7.752, 3.085, 7.658], [-3.101, 2.496, 8.373], [-3.107, 0.614, 8.466], [-9.321, 2.492, 8.522], [-6.209, 2.512, 8.579], [-9.323, 0.591, 8.588], [-6.206, 0.603, 8.63], [-3.086, 3.142, 10.07], [-3.098, 4.994, 10.256], [-0.013, 3.073, 10.302], [-0.029, 4.954, 10.406], [-6.184, 3.105, 10.427], [-6.174, 5.021, 10.466], [-4.494, 2.555, 11.09], [-1.63, 2.53, 11.12], [-1.612, 0.594, 11.232], [-7.814, 2.537, 11.332], [-4.575, 0.668, 11.288], [-7.783, 0.563, 11.399], [-2.2, 0.838, 12.708], [-7.483, 4.775, 12.721], [-4.083, 1.218, 12.781], [-2.834, 2.465, 12.854], [-8.217, 3.313, 13.25], [-4.469, 3.972, 13.776], [-9.172, 1.299, 13.684], [-1.793, 4.859, 14.108], [-6.715, 0.593, 14.008], [-5.15, 1.411, 14.153], [-7.021, 2.295, 14.29], [-0.393, 3.62, 14.297], [-2.178, 3.182, 14.241], [-2.943, 4.776, 15.502], [-4.479, 0.605, 15.601], [-6.08, 3.183, 15.576], [-6.068, 4.837, 15.533], [-1.347, 2.318, 15.515], [-1.411, 0.66, 15.669], [-9.201, 3.231, 15.99], [-7.666, 0.75, 15.492], [-7.677, 2.428, 15.89], [-2.972, 3.073, 15.796], [-4.529, 2.31, 15.697], [-9.187, 4.853, 15.537], [-1.142, 2.954, 17.142], [-5.501, 0.672, 17.062], [-2.446, 4.146, 17.087], [-7.097, 1.382, 17.128], [-0.702, 4.615, 17.031], [-5.616, 2.405, 17.107], [-7.442, 3.947, 17.797], [-3.172, 1.566, 17.807], [-0.602, 2.086, 18.52], [-5.022, 4.925, 18.507], [-8.119, 1.408, 18.505], [-3.452, 4.107, 18.491], [-0.235, 0.429, 18.424], [-5.018, 3.206, 18.468], [-1.373, 2.358, 20.036], [-6.03, 4.933, 19.99], [-7.558, 0.731, 20.126], [-2.879, 3.162, 19.856], [-9.122, 3.083, 19.86], [-4.468, 0.79, 19.951], [-9.115, 4.725, 19.921], [-4.477, 2.426, 19.99], [-1.378, 0.679, 19.747], [-6.042, 3.216, 19.918], [-7.543, 2.409, 19.794], [-2.909, 4.875, 20.015], [-8.671, 0.448, 21.427], [-3.725, 3.327, 21.364], [-0.845, 1.318, 21.358], [-5.454, 4.016, 21.395], [-8.42, 2.122, 21.253], [-4.003, 5.025, 21.462], [-5.941, 1.581, 22.03], [-1.281, 3.906, 21.949]]}}], "run_times": ["structure search with the learned potential PET-MAD (188 atoms): 1,001 s on 16 vCPUs (AMD EPYC).", "r²SCAN relaxation in our DFT code (188 atoms): 293 s on 16 vCPUs (AMD EPYC).", "r²SCAN single point in our DFT code (188 atoms): 699 s on 16 vCPUs (AMD EPYC)."]}